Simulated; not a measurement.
{"formula": "Rb2KAu3Bi2", "space_group": "R-3m", "property": "band gap", "method": {"name": "HSE06, without phonons or spin–orbit coupling, but for the values that name the coupling", "program": "dft", "known_error": "In our tests on 56 compounds of Tl, Pb or Bi, HSE06 without spin–orbit coupling missed the measured gap by 0.5 eV on average, and was usually too wide."}, "notes": ["HSE06's band edges were sought on its k-mesh, at points where the ground state's bands lie at or near their edges, and where its own levels pointed to a narrower gap. So a place that symmetry doesn't fix is usually taken from those bands, and is only rough.", "The change that spin–orbit coupling makes to the gap is from HSE06 made self-consistent with it.", "In our tests on 16 gaps under 4 eV, HSE06 with the coupling was 0.2 eV narrower than measured on average, and it can be 1 eV narrower in an ionic crystal.", "Coordinates of k are in the reciprocal axes of the conventional cell."], "values": {"band_gap_eV": 1.35, "gap_type": "indirect", "valence_top_at": "near k = (0.19, 0.41, 1)", "conduction_bottom_at": "zone-boundary point k = (0, 0, 1.5)", "least_direct_gap_eV": 1.65, "least_direct_gap_at": "zone-boundary point k = (0, 0.5, 1)", "band_gap_with_spin_orbit_eV": 1.16, "least_direct_gap_with_spin_orbit_eV": 1.29}, "structure": {"cell": {"a": 6.372, "c": 22.131}, "sites": [["Rb", "6c", 0, 0, 0.4219], ["K", "3a", 0, 0, 0], ["Au", "9d", 0.5, 0, 0.5], ["Bi", "6c", 0, 0, 0.2598]], "relaxed_in": "r²SCAN+rVV10", "starting_structure": "a calculated one from the Open Quantum Materials Database"}, "ground_state": {"method": "r²SCAN+rVV10", "program": "dft", "energy_above_hull_meV_per_atom": 25, "band_gap_eV": 1.12, "band_gap_with_spin_orbit_eV": 0.94, "magnetic_order": "none"}, "run_times": {"this_property": ["HSE06 single point with band energies, 2 runs (8 atoms): 15 s (16 k-points, bands at 3 k-points) and 70 s (108 k-points, bands at 5 k-points) on 16 vCPUs (Intel Xeon).", "HSE06+SOC single point with band energies (8 atoms, 16 k-points, bands at 3 k-points): 2.3 min on 16 vCPUs (Intel Xeon).", "Together these used 59 vCPU-minutes."]}}